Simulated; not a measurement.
{"title": "A matched pair for the selective deposition of Ru: Ru(tmm)(CO)₃, with FC₆H₄NH₂ as the inhibitor, on Ru(0001) and on SiOCH", "precursor": "Ru(tmm)(CO)₃ [tricarbonyl(trimethylenemethane)ruthenium]", "inhibitor": "FC₆H₄NH₂ [4-fluoroaniline]", "series": ["Selective deposition: Ru(tmm)(CO)₃ [tricarbonyl(trimethylenemethane)ruthenium], after each inhibitor, on two surfaces. The first is bare Ru(0001), and the second is methylated amorphous SiO₂ (a model of SiOCH), with 2.8 Si–CH₃ and 1.4 OH per nm²"], "method": "Plane-wave PAW DFT, on periodic slabs. Learned potentials quenched any glass and proposed the poses and paths, and r²SCAN+rVV10 refined the lowest, so it gives the structures, bond lengths and charges. The other functionals' energies are single points on those structures, with hybrids only where the slab has a gap. A lower pose or path may exist, and only a few sorts of first reaction were searched. On a layer those were up to three sorts at what is left of the surface, and one attack on the inhibitor.", "known_errors": "Such calculations failed our test of whether they predict a measured selectivity. A kinetic rule, which we fixed beforehand, turned their energies into a call of growth on one surface, on the other, or with no selectivity. It was right for 22 of 50 published cases (44%), where always saying “no selectivity” is right for 25. Of the 25 selective cases it got 6 and had 3 backwards, and it called 9 of the other 25 selective. Where all the functionals agreed it was right for 19 of 38. On 24 further cases it got 11, as does that same guess. This tests the slabs, the energies and that rule together, and says nothing of any one energy's accuracy. The simpler comparisons of rates that are given here weren't tested themselves, and neither they nor the methods' agreement should be read as a forecast of whether or where a film grows. Each surface is one small, ideal patch, which is taken to stay as it is. A rate is that of the most reactive site that was found, however scarce, so a face with few such sites can seem as reactive as one with many. Steps, grain boundaries, dirt, later reactions, the precursor's decomposition in the gas and the growth of nuclei are left out, so a ratio of first steps' rates isn't a film's selectivity. This method's transition states missed our check against measurements: r²SCAN+rVV10 put 18 of 19, mostly of small molecules on silicon and metals, lower against the gas than experiments do, and was off by 0.38 eV on average (76% of their mean size, or 3.7 decades in a rate at 250 °C), and rev-vdW-DF2 by 0.30 eV (59%). A second check judged r²SCAN+rVV10's mean errors by pass marks that we fixed beforehand. Its measurements are mostly of small molecules, and its desorptions mostly of weakly bound ones, near 200 K. The 55 free-energy barriers to desorption from metals were 22% off, mostly too high, which passes, but is no better than guessing one value for all (rev-vdW-DF2 was 30% off, mostly too low, and misses). Without Au and Ag r²SCAN+rVV10's error is 32%, which would miss. The 31 on bare oxides and graphite were 18% off, which passes (rev-vdW-DF2 was 29% off, and misses). The 20 prefactors of desorption were 1.5 decades off, mostly too high, which only just passes, but is no better than guessing one value for all. The 16 free-energy barriers to a first reaction on metals were 26% off, mostly too low, which misses (rev-vdW-DF2 was 26% off, mostly too low, and misses). The 14 free-energy barriers to a layer's decomposition on metals were 51% off, mostly too high, which misses, and is no better than guessing one value for all (rev-vdW-DF2 was 50% off, and misses). The worst was four times too high, in a perfect layer that left its fragments no free site, and 3 more layers gave no value. The 10 chances that a precursor reacts at a collision were 4.2 decades off, too high in 8, which misses, and is no better than guessing one value for all (rev-vdW-DF2 was 4.0 decades off, too high in 8, and misses). About half of those references are our estimates from the dose that saturates a face, whereas the calculation is for its best site. The 12 chances that H₂ or CH₄ reacts at a collision with a metal were 1.6 decades off, too high in 12, which passes (rev-vdW-DF2 was 1.0 decades off, too high in 10, and passes). The 43 full layers' densities were 27% off, which misses. On metals the outcome was right for 42 of 43 molecules that react on heating, and 18 of 27 that leave whole, which misses. Another 5 of its slowest cases hadn't ended. No rate was checked for a precursor of Mo, Ru or Hf, on a native oxide, or for any precursor on a layer. The SiOCH slab may not be in its lowest form. ", "definitions": "Energies are electronic ones, in eV, with no zero-point term. A binding energy, a top and a reaction energy count from the surface and the molecule apart, and are negative where they lie lower. A reaction's top is its highest saddle, or what stands in for one, and its products may lie higher still. Its barrier is that top above the whole molecule's bound state, as it's given. No barrier was searched between that state and the gas or a path's start, so the desorption barrier is taken as the binding's size. A reaction's values are those of the site where its path was followed, and its product may lie lower at another. A table of the fastest reaction's rates takes each method's own fastest at each temperature. But on a layer each reaction's way in from the gas was followed too, and gives the top where it's the harder step. A star marks what is bound to the surface, and ·H a molecule or ligand that has taken up a hydrogen.", "rates": {"about": "Rates are by transition-state theory, from each named method's energies on r²SCAN+rVV10's structures, with a value for each temperature. The spread is the range of the methods' logarithms. rev-vdW-DF2 and optB88-vdW are close kin, so their agreement shows little. Gases are ideal, with their translation, rigid rotation, symmetry number and spin. Calculated vibrations are r²SCAN+rVV10's harmonic ones, of the whole molecule and of the surface's light atoms that it engages. A small imaginary one counts as real, and any under 50 cm⁻¹ is raised to that. Estimated vibrations come from a rule of ours, which turns a gas's rigid motions into soft vibrations and is fitted to calculated ones, so their prefactors are only typical ones. On 919 calculated states, most of them outside that fit, it misses the free energy's thermal part by 12% on average (about 13-fold in a rate at 280 °C), and by far more with bulky ligands, so it's shifted to match a like calculated state where there is one. For a bulky precursor that is bonded or reacting on an insulator's layer, that shift instead comes from fits of ours to how tightly its structure is held, made on about 4,000 calculated states. With each face left out in turn, they miss those states' thermal part by 5% on average (about threefold in a rate at 250 °C). They're less sure in the most crowded states, and at a top that is no saddle. On a conductor's layer the same fits are used, and are less sure, since they were made on insulators. They're corrected there by half of their mean miss on the clean face, for that precursor or else for others. Every site is taken to cover 0.2 nm², to match the calculated one, to ignore its neighbours and to trap each molecule that strikes it while it's empty. Desorption follows from that by detailed balance. “At once” marks a constant over kT/h, about 10¹³ s⁻¹, where this theory fails and no spread is given. A reaction's rate is how fast an unreacted site is converted for good, if that were its only reaction. A product can fall back until its by-product leaves, or until a further step uses it up, which is assumed to take a second. Only the time that a site spends unreacted is counted, unless a reaction's note says otherwise, so a rate can exceed that step's. An H atom that splits off an arriving molecule on a metal is assumed not to return. The rate includes the wait for a molecule, so it can't exceed the collisions, and methods that all reach that limit may still differ on the barrier. Tunnelling, other conformers and a weakly bound molecule's free gliding are left out, so the spread isn't the whole error. These are single steps on an ideal face, and not rates of growth.", "celsius": [150, 250, 350], "pressures_Pa": {"precursor": 10, "inhibitor": 100}}, "surfaces": {"Ru(0001)": {"is": "bare Ru(0001)", "work_function_eV": {"r²SCAN+rVV10": 5.15}}, "SiOCH": {"is": "methylated amorphous SiO₂ (a model of SiOCH), with 2.8 Si–CH₃ and 1.4 OH per nm²", "note": "This is one patch of 1.5 nm² of one glass, whose sites differ from each other and from other patches'. It has strained small rings, and hollows about 5 Å deep. Its methyls are all on top, where a real low-k film also has them inside, and often pores.", "slab's_band_edges_from_the_vacuum_eV": {"r²SCAN+rVV10": {"highest_filled": -7.73, "lowest_empty": -1.43}, "HSE06-D3(BJ)": {"highest_filled": -8.57, "lowest_empty": -1.24}}}}, "precursor_on_the_clean_surfaces": {"Ru(0001)": {"doubts": ["Some of these results are doubtful; see the notes after them."], "whole_molecule": {"held_by": "10 bonds between its C and the face's Ru, 3 bonds between its Ru and the face's Ru and 1 bond between its O and the face's Ru", "shortest_distances_Å": {"its C to the face's Ru": 2.0, "its Ru to the face's Ru": 2.66, "its O to the face's Ru": 2.19}, "its_most_stretched_bond": "Ru–C, by 61%", "bader_charge_of_the_bound_molecule_e": -1.39, "binding_energy_eV": {"r²SCAN+rVV10": -4.17, "rev-vdW-DF2": -3.54, "optB88-vdW": -3.2, "spread": "0.97 eV (23%)"}, "vibrations": "calculated", "desorption": {"log10_prefactor_per_second_at_250_C": 18.9, "log10_rate_constant_per_second": {"r²SCAN+rVV10": [-32.3, -22.5, -15.8], "rev-vdW-DF2": [-24.7, -16.3, -10.7], "optB88-vdW": [-20.7, -13.1, -8.0], "spread": [11.6, 9.4, 7.8]}}}, "fastest_reaction_by_r²SCAN+rVV10_at_250_C": {"equation": "Ru(tmm)(CO)₃ → C₇H₅O₃Ru* + H*, by C–H scission", "doubts": ["Its top is the highest structure on the lowest way through all that DFT's search calculated, and may be no true saddle.", "Some of these results are doubtful; see the notes after them."], "sort": "scission of one of its C–H bonds", "lengths_at_its_top_Å": {"C–H, parting": 1.57}, "bader_charge_of_the_gas's_atoms_at_its_end_e": -1.74, "reaction_energy_eV": {"r²SCAN+rVV10": -4.55, "rev-vdW-DF2": -3.88, "optB88-vdW": -3.49, "spread": "1.06 eV (23%)"}, "vibrations": "calculated", "log10_prefactor_per_second_at_250_C": 13.1, "notes_on_the_results": {"doubts": ["An approximate top stands in for its transition state, so its rate is rough."]}}, "other_reactions": [{"equation": "Ru(tmm)(CO)₃ → Ru(tmm)(CO)₂* + CO*", "doubts": ["Some of these results are doubtful; see the notes after them."], "r²SCAN+rVV10": {"reaction_energy_eV": -4.26}, "notes_on_the_results": {"doubts": ["At 250 °C its product mostly falls back.", "Its top has no imaginary vibration among the atoms that were moved, so it's very flat, or needs more of the face to move.", "Its reaction energy is that of a lower form of the product, to which no way was calculated."]}}], "notes_on_the_results": {"doubts": ["The bound molecule has a bond far longer than in the gas (Ru–C, by 61%), so it's only loosely called whole. Its binding, and the barriers that count from it, are those of a molecule that has already opened or partly come apart."]}}, "SiOCH": {"whole_molecule": {"held_by": "1 hydrogen bond between its O and the face's H", "shortest_distances_Å": {"its O to the face's H": 2.1}, "bader_charge_of_the_bound_molecule_e": 0.0, "binding_energy_eV": {"r²SCAN+rVV10": -0.62, "rev-vdW-DF2": -0.55, "optB88-vdW": -0.78, "HSE06-D3(BJ)": -0.7, "ωB97M-V": -0.64, "spread": "0.23 eV (37%)"}, "vibrations": "calculated", "desorption": {"log10_prefactor_per_second_at_250_C": 17.4, "log10_rate_constant_per_second": {"r²SCAN+rVV10": [11.4, 12.6, "at once"], "rev-vdW-DF2": [12.3, "at once", "at once"], "optB88-vdW": [9.5, 11.0, 12.0], "HSE06-D3(BJ)": [10.5, 11.8, 12.7], "ωB97M-V": [11.2, 12.4, "at once"], "spread": [2.8, null, null]}}}, "fastest_reaction_by_r²SCAN+rVV10_at_250_C": {"equation": "O–H* + Ru(tmm)(CO)₃ → O–Ru(CO)₃(tmm·H)*", "doubts": ["Some of these results are doubtful; see the notes after them."], "sort": "addition of the face's O–H to its tmm ligand and its Ru", "lengths_at_its_top_Å": {"O–H, parting": 0.99, "H–C, forming": 1.87, "Ru–O, forming": 2.7}, "bader_charge_of_the_gas's_atoms_at_its_end_e": 0.73, "reaction_energy_eV": {"r²SCAN+rVV10": -0.94, "rev-vdW-DF2": -0.77, "optB88-vdW": -1.09, "HSE06-D3(BJ)": -0.95, "ωB97M-V": -1.05, "spread": "0.32 eV (34%)"}, "vibrations": "calculated", "log10_prefactor_per_second_at_250_C": 13.0, "notes_on_the_results": {"doubts": ["By r²SCAN+rVV10 at 250 °C its product mostly falls back, so its rate rests on the assumed further step, and would be higher if that is quicker.", "Its saddle is very loose, or another motion's.", "Its reaction energy is that of a lower form of the product, to which no way was calculated."]}}, "other_reactions": [{"equation": "Ru(tmm)(CO)₃ → Ru(tmm)(CO)₂* + CO", "r²SCAN+rVV10": {"reaction_energy_with_the_by_product_in_the_gas_eV": 1.17}}]}}, "inhibitor_on_the_clean_surfaces": {"Ru(0001)": {"whole_molecule": {"held_by": "5 bonds between its C and the face's Ru and 1 bond between its N and the face's Ru", "shortest_distances_Å": {"its C to the face's Ru": 2.09, "its N to the face's Ru": 2.22}, "its_most_stretched_bond": "C–C, by 5%", "bader_charge_of_the_bound_molecule_e": -0.41, "binding_energy_eV": {"r²SCAN+rVV10": -3.35, "rev-vdW-DF2": -2.9, "optB88-vdW": -2.62, "spread": "0.73 eV (22%)"}, "vibrations": "calculated", "desorption": {"log10_prefactor_per_second_at_250_C": 19.1, "log10_rate_constant_per_second": {"r²SCAN+rVV10": [-20.7, -13.1, -7.9], "rev-vdW-DF2": [-15.3, -8.7, -4.3], "optB88-vdW": [-12.1, -6.1, -2.1], "spread": [8.6, 7.0, 5.8]}}}, "fastest_reaction_by_r²SCAN+rVV10_at_250_C": {"equation": "FC₆H₄NH₂ → C₆H₅FN* + H*, by C–H scission", "doubts": ["Some of these results are doubtful; see the notes after them."], "sort": "scission of one of its C–H bonds", "lengths_at_its_top_Å": {"C–H, parting": 1.66}, "bader_charge_of_the_gas's_atoms_at_its_end_e": -0.89, "vibrations": "calculated", "log10_prefactor_per_second_at_250_C": 13.2, "notes_on_the_results": {"doubts": ["By r²SCAN+rVV10 at 250 °C its H could return within a second, so its rate holds only if that H is carried off."]}}, "other_reactions": [{"equation": "FC₆H₄NH₂ → C₆H₅FN* + H*, by N–H scission", "doubts": ["Some of these results are doubtful; see the notes after them."], "notes_on_the_results": {"doubts": ["Its reaction energy is that of a lower form of the product, to which no way was calculated."]}}]}, "SiOCH": {"whole_molecule": {"held_by": "1 hydrogen bond between its N and the face's H and 1 hydrogen bond between its H and the face's O", "shortest_distances_Å": {"its N to the face's H": 1.89, "its H to the face's O": 2.25}, "bader_charge_of_the_bound_molecule_e": 0.05, "binding_energy_eV": {"r²SCAN+rVV10": -0.94, "rev-vdW-DF2": -0.91, "optB88-vdW": -1.15, "HSE06-D3(BJ)": -1.05, "ωB97M-V": -0.99, "spread": "0.24 eV (26%)"}, "vibrations": "calculated", "desorption": {"log10_prefactor_per_second_at_250_C": 17.8, "log10_rate_constant_per_second": {"r²SCAN+rVV10": [7.9, 9.8, 11.0], "rev-vdW-DF2": [8.2, 10.0, 11.3], "optB88-vdW": [5.4, 7.8, 9.4], "HSE06-D3(BJ)": [6.6, 8.7, 10.2], "ωB97M-V": [7.2, 9.3, 10.6], "spread": [2.8, 2.2, 1.9]}}}, "fastest_reaction_by_r²SCAN+rVV10_at_250_C": {"equation": "FC₆H₄NH₂ → C₆H₅FN* + H*, by N–H scission, opening one of the face's Si–O bonds", "doubts": ["Some of these results are doubtful; see the notes after them."], "sort": "scission of its N–H bond", "lengths_at_its_top_Å": {"N–H, parting": 1.48, "O–Si, parting": 1.95, "H–O, forming": 1.09, "N–Si, forming": 1.84}, "bader_charge_of_the_gas's_atoms_at_its_end_e": -0.12, "vibrations": "calculated", "log10_prefactor_per_second_at_250_C": 12.2, "notes_on_the_results": {"doubts": ["By r²SCAN+rVV10 at 250 °C its product mostly falls back, so its rate rests on the assumed further step, and would be higher if that is quicker."]}}, "other_reactions": [{"equation": "OH* + FC₆H₄NH₂ → C₆H₅FN* + H₂O", "r²SCAN+rVV10": {"reaction_energy_with_the_by_product_in_the_gas_eV": 0.21}}]}}, "inhibitor_layers": {"Ru(0001)": {"form": "a layer of C₆H₅NF from FC₆H₄NH₂, held by C–Ru and N–Ru bonds (FC₆H₄NH₂ → C₆H₅NF* + ½ H₂)", "molecules_in_the_cell": 4, "molecules_per_nm2": 2.5, "height_Å": 3.8, "bonds_to_the_face": {"N–Ru": {"for_each_molecule": 1.2, "mean_Å": 2.14}, "C–Ru": {"for_each_molecule": 4.2, "mean_Å": 2.29}}, "share_of_the_face_hidden_from_above": 0.88, "widest_opening_from_above_Å": 2.0, "widest_opening_with_one_missing_Å": 4.0, "energy_of_adding_the_first_eV": {"r²SCAN+rVV10": -2.64, "rev-vdW-DF2": -2.26, "optB88-vdW": -2.05, "spread": "0.59 eV (22%)"}}, "SiOCH": {"form": "a layer of C₆H₅NF and H from FC₆H₄NH₂, held by N–Si bonds, in which each molecule has opened one of the face's own bonds (FC₆H₄NH₂ → C₆H₅NF* + H*)", "height_Å": 4.5, "bonds_to_the_face": {"N–Si": {"for_each_molecule": 1.0, "mean_Å": 1.72}}, "hydrogen_bonds": {"its N–H to the face's O": {"for_each_molecule": 0.2, "mean_Å": 1.92}}, "share_of_the_face_hidden_from_above": 0.9, "widest_opening_from_above_Å": 2.2, "widest_opening_with_one_missing_Å": 3.0, "face's_protons_left_in_the_cell": {"O–H": 7}, "energy_of_adding_the_first_eV": {"r²SCAN+rVV10": -0.93, "rev-vdW-DF2": -0.86, "optB88-vdW": -1.02, "HSE06-D3(BJ)": -1.02, "ωB97M-V": -0.95, "spread": "0.16 eV (17%)"}, "notes_on_the_results": {"doubts": ["By r²SCAN+rVV10 this form wouldn't be taken up in 100 s at 100 Pa and then stay for a second, between 100 and 300 °C, so the layer may not form."]}}}, "precursor_on_a_full_layer": {"Ru(0001)": {"cell": "1.57 nm², with 152 atoms in the slab and its layer, 2×2 k-points and a cutoff of 570 eV", "whole_molecule": {"held_by": "no bond or hydrogen bond, going by distances", "shortest_distances_Å": {"its H to an inhibitor's F": 2.42}, "height_of_its_Ru_above_the_undisturbed_layer's_highest_heavy_atom_Å": -0.4, "bader_charge_of_the_bound_molecule_e": -0.01, "binding_energy_eV": {"r²SCAN+rVV10": -0.71, "rev-vdW-DF2": -0.56, "optB88-vdW": -0.79, "spread": "0.23 eV (32%)"}, "vibrations": "estimated", "desorption": {"log10_prefactor_per_second_at_250_C": 17.6, "log10_rate_constant_per_second": {"r²SCAN+rVV10": [10.4, 11.8, 12.7], "rev-vdW-DF2": [12.2, "at once", "at once"], "optB88-vdW": [9.4, 11.0, 12.0], "spread": [2.8, null, null]}}}, "fastest_reaction_by_r²SCAN+rVV10_at_250_C": {"equation": "Ru(tmm)(CO)₃ → C₇H₅O₃Ru* + H*, by C–H scission", "doubts": ["Some of these results are doubtful; see the notes after them."], "sort": "scission of one of its C–H bonds", "lengths_at_its_top_Å": {"C–H, parting": 1.53}, "reaction_energy_eV": {"r²SCAN+rVV10": 0.13, "rev-vdW-DF2": 0.42, "optB88-vdW": 0.31, "spread": "0.29 eV (223%)"}, "vibrations": "estimated", "log10_prefactor_per_second_at_250_C": 11.2, "notes_on_the_results": {"doubts": ["By r²SCAN+rVV10 at 250 °C its H could return within a second, so its rate holds only if that H is carried off."]}}, "other_reactions": [{"equation": "[C₆H₅FN]* + Ru(tmm)(CO)₃ → [C₆H₅FN]Ru(tmm)(CO)₂* + CO, where the inhibitor's group is in square brackets", "doubts": ["Some of these results are doubtful; see the notes after them."], "r²SCAN+rVV10": {"reaction_energy_with_the_by_product_in_the_gas_eV": 0.68}, "notes_on_the_results": {"doubts": ["Its saddle wasn't followed down to the reactants and the products."]}}]}, "SiOCH": "It wasn't calculated, since this layer isn't shown to stay at any of these temperatures, by any of the methods."}, "precursor_on_a_layer_with_one_molecule_missing": {"Ru(0001)": {"cell": "1.57 nm², with 139 atoms in the slab and its layer, 2×2 k-points and a cutoff of 570 eV", "whole_molecule": {"held_by": "bonding of its C to the face's Ru", "shortest_distances_Å": {"its C to the face's Ru": 2.44}, "height_of_its_Ru_above_the_undisturbed_layer's_highest_heavy_atom_Å": 1.3, "bader_charge_of_the_bound_molecule_e": -0.12, "binding_energy_eV": {"r²SCAN+rVV10": -0.56, "rev-vdW-DF2": -0.21, "optB88-vdW": -0.26, "spread": "0.35 eV (63%)"}, "vibrations": "estimated", "desorption": {"log10_prefactor_per_second_at_250_C": 18.1, "log10_rate_constant_per_second": {"r²SCAN+rVV10": [11.6, 12.9, "at once"], "rev-vdW-DF2": ["at once", "at once", "at once"], "optB88-vdW": ["at once", "at once", "at once"]}}}, "notes_on_the_results": {"doubts": ["The whole precursor binds more strongly once it has entered between the inhibitors, which is listed as a reaction."]}}, "SiOCH": "It wasn't calculated, since this layer isn't shown to stay at any of these temperatures, by any of the methods."}, "comparison": {"about": "These are calculated steps on ideal slabs, and no forecast of whether or where a film grows, even where the methods agree. A rule that we built on such steps called 22 of 50 published cases of selective deposition rightly (44%), where always saying “no selectivity” gets 25. What follows comes from the same states as the rates above. The precursor's uptake is how often an empty site gains it for at least a second. Where the bound molecule stays that long, every collision is assumed to count, less any that a calculated saddle before that state turns back. Otherwise it's the collisions times the chance of its likeliest reaction that leaves its central atom there. It has a range where a product can fall back or carry that atom off, or where the whole molecule, if it ignored its neighbours, would fill most sites but leaves within a second, as the further step that uses that state up takes a second or no time. Where r²SCAN+rVV10 has a by-product leave within that second, its calculated exit is the further step, and gives no range. By our own criterion the inhibitor stays where a lone molecule takes the layer's form within 100 s at 100 Pa, and then can't return to the gas within a second. A form that loses an H to a metal, or an acidic one to a bare metallic nitride's N or a metal's adsorbed O (whose hop to the metal is assumed), stays instead unless it's over 0.2 eV uphill in free energy, with that H adsorbed or gone as H₂ at 0.1 Pa, and always where we lack the H's energy. The layer is then taken to be complete, unless heat removes one of its molecules, or takes one over the top of a scission on a metal (other than a β hydrogen's), within a second, which may only thin it, and the precursor then has no rate. Nor has it where a form that wouldn't last crosses such a top, or loses one of two fragments other than H, sooner than it returns to the gas. Otherwise, where no form stays the surface is taken to be clean, though a few molecules may still break there, and where only another form does, whose layer wasn't calculated, the precursor has no rate. A layer is full by our own cut-off on what a further molecule gains, and a missing molecule's site is as it was before the inhibitor came. Further bonds, cross-links and reactions of a molecule's leftover ligands are left out, and only a few sorts of loss were searched. A form that has given off a by-product is assumed not to return, though on a hydroxylated oxide it might, by taking a neighbouring OH's proton.", "the_inhibitor's_fate": {"Ru(0001)": {"note": "These leave out its decomposition, which has no calculated rate.", "r²SCAN+rVV10": ["stays unless it decomposes", "stays unless it decomposes", "stays unless it decomposes"], "rev-vdW-DF2": ["stays unless it decomposes", "stays unless it decomposes", "stays unless it decomposes"], "optB88-vdW": ["stays unless it decomposes", "stays unless it decomposes", "stays unless it decomposes"]}, "SiOCH": {"r²SCAN+rVV10": ["reacts too slowly to stay", "reacts too slowly to stay", "doesn't stay"], "rev-vdW-DF2": ["reacts too slowly to stay", "reacts too slowly to stay", "doesn't stay"], "optB88-vdW": ["reacts too slowly to stay", "doesn't stay", "doesn't stay"], "HSE06-D3(BJ)": ["reacts too slowly to stay", "doesn't stay", "doesn't stay"], "ωB97M-V": ["reacts too slowly to stay", "doesn't stay", "doesn't stay"]}}, "log10_of_the_precursor's_uptake_on_Ru(0001)_over_that_on_SiOCH": {"without the inhibitor": {"r²SCAN+rVV10": [11.0, 10.3, "8.9 to 11.4"], "rev-vdW-DF2": [11.2, "9.9 to 11.8", "9.0 to 12.7"], "optB88-vdW": [8.2, "7.5 to 8.8", "7.0 to 10.2"], "spread": [3.0, 3.0, 2.5]}}, "at_250_C": {"the inhibitor": "By r²SCAN+rVV10, on Ru(0001) the inhibitor stays unless it decomposes, and on SiOCH it reacts too slowly to stay. On Ru(0001) no rate is given for the layer's loss by heat or H₂. The film's own surface is like Ru(0001), so in this model further doses of the inhibitor would fare on the film as they do there.", "without the inhibitor": "By r²SCAN+rVV10, on Ru(0001) the precursor binds by 4.2 eV and stays, and is assumed to be taken up at every collision, which is an upper limit, as any barrier on its way in is left out. On Ru(0001) its bound state already has a bond far longer than in the gas, and so is partly reacted. On SiOCH the precursor is taken up by reacting (O–H* + Ru(tmm)(CO)₃ → O–Ru(CO)₃(tmm·H)*), at about 10^-6 s⁻¹. On SiOCH that reaction may have an easier way than the one that is given, so the rate may be too low. Its calculated uptake is at least tenfold faster on Ru(0001) by all 3 methods."}}, "run_times": {"about": "Measured hours of all the calculations that this pair draws on, most of which other records share. A card is a GPU.", "programs": ["dft", "dft", "PET-MAD-S 1.6.0", "simple-dftd3 1.7"], "r²SCAN+rVV10": {"core_hours": 1657.16}, "rev-vdW-DF2": {"core_hours": 321.09}, "optB88-vdW": {"core_hours": 350.06}, "HSE06-D3(BJ)": {"core_hours": 27.08, "card_hours": 0.06}, "ωB97M-V": {"core_hours": 64.23, "card_hours": 0.11}, "searches, and other runs": {"core_hours": 498.78, "card_hours": 0.26}}}